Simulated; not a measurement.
{"formula": "Na2SnBr6", "space_group": "P-31m", "property": "band gap under pressure", "method": {"name": "r²SCAN+rVV10, from cells of slightly less and more volume with the shape and atoms relaxed, at 0 K", "program": "dft", "known_error": "In our tests of r²SCAN on nine mostly stiff crystals without moments, the gap's dE/d ln V was on average 1.0 eV from the measured one and its dE/dP 7 meV per GPa, though a soft crystal's error per GPa can be many times that."}, "notes": ["Its molecules, chains or layers are only weakly bound to one another, so the modulus, and any slope per GPa, is rough.", "The slopes leave out spin–orbit coupling, which can change them.", "The remaining notes are on the crystal's structure and ground state.", "The gap of a halide in r²SCAN+rVV10 is typically 25 to 35% too narrow, by our tests."], "structure": {"cell": {"a": 7.082, "c": 6.402}, "sites": [["Na", "2c", "1/3", "2/3", 0], ["Sn", "1a", 0, 0, 0], ["Br", "6k", 0.3017, 0, 0.2405]], "relaxed_in": "r²SCAN+rVV10", "starting_structure": "a calculated one, made by putting other elements into a structure from the Materials Project or the Crystallography Open Database and relaxing it with the learned potential PET-OMat"}, "values": {"gap_slope_with_pressure_meV_per_GPa": -254, "gap_slope_with_log_volume_eV": 2.81, "least_direct_gap_slope_with_log_volume_eV": 2.81, "hydrostatic_bulk_modulus_GPa": 11.1}, "ground_state": {"method": "r²SCAN+rVV10", "program": "dft", "energy_above_hull_meV_per_atom": 8, "band_gap_eV": 2.24, "band_gap_with_spin_orbit_eV": 2.15, "magnetic_order": "none"}, "notes_on_the_results": {"notes": ["With 2% less and more volume (steps of 0.02 in ln V), and the shape and atoms relaxed, the pressure changes by +0.24 and −0.20 GPa, which is a bulk modulus of 11.1 GPa. Each 1% of volume changes a by 0.24% and c by 0.53%.", "The r²SCAN+rVV10 gap changes by −58 meV when squeezed and by +55 meV when stretched, so dE/d ln V is 2.81 eV and dE/dP is −254.1 meV per GPa.", "The gap stays direct, so the least direct gap has nearly the same slope.", "The remaining notes are on the crystal's structure and ground state.", "The crystal lies 8 meV per atom above another structure of this formula, one built by analogy with a form of K₂SnBr₆, in space group P2_1/c."]}, "run_times": {"this_property": ["r²SCAN+rVV10 relaxation in a fixed cell, 5 runs (9 atoms, 150 k-points): from 5 s (1 step) to 10 s (4 steps) on 16 vCPUs (Intel Xeon), summing to 41 s.", "r²SCAN+rVV10 single point with band energies, 3 runs (9 atoms, 4×4×4 k-mesh, bands at 23 k-points): 11 s each on 4 vCPUs (Intel Xeon), summing to 33 s.", "Together these used 13 vCPU-minutes."]}}